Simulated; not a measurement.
{"formula": "GdNb2O6", "space_group": "P-1", "property": "magnetic ground state among collinear orders", "method": {"name": "r²SCAN", "program": "dft", "known_error": "On compounds whose moments are Gd's in our tests, it told rightly whether a magnet has a net moment or is an antiferromagnet in 74 of 88, and gave a net moment to 14 of the 68 antiferromagnets. Its competing phases and elements may have used any of our builds. Put on one zero, their energies agreed within 0.13 meV per atom in nine of ten, but about one magnetic run in fifty ended in another state."}, "notes": ["The moments are spins alone, and a site's is that within a sphere whose radius is about 0.4 of its atom's shortest bond. That holds only a third to three quarters of a 4d or 5d ion's spin.", "A label such as Nb2 counts that element's sites, in the structure's order."], "caution": "Some of these results are doubtful; see the notes after them.", "structure": {"cell": {"a": 5.432, "b": 6.836, "c": 7.71, "alpha": 73.98, "beta": 69.74, "gamma": 69.92}, "sites": [["Gd", "2i", 0.0159, 0.0195, 0.2308], ["Nb", "2i", 0.2538, 0.3673, 0.3477], ["Nb", "2i", 0.2772, 0.3827, 0.8366], ["O", "2i", 0.1387, 0.3869, 0.1217], ["O", "2i", 0.1654, 0.4341, 0.598], ["O", "2i", 0.1891, 0.1127, 0.9099], ["O", "2i", 0.1973, 0.1017, 0.4413], ["O", "2i", 0.3415, 0.6903, 0.2312], ["O", "2i", 0.3658, 0.6944, 0.7435]], "relaxed_in": "r²SCAN", "starting_structure": "a calculated one from the Alexandria database"}, "values": {"magnetic_order": "ferromagnetic", "kind_of_order_is_decided_in_this_method": false, "net_moment_μB_per_formula_unit": 8.0, "magnetisation_T": 0.75, "site_moments_μB": {"Gd": 6.87, "Nb2": 0.34, "Nb1": 0.09}, "list_of_orders_from_another_structure_or_filling": [{"order": "spins opposed in none of the Nb–Nb pairs at 3.24 Å, all at 3.34 Å, none at 5.04 Å and none of the Gd–Nb pairs at 3.68 Å", "energy_meV_per_magnetic_atom": -3.8}, {"order": "spins opposed in none of the Nb–Nb pairs at 3.24 Å, all at 3.34 Å, none at 5.04 Å and all of the Gd–Nb pairs at 3.68 Å", "energy_meV_per_magnetic_atom": -3.6}, {"order": "parallel spins with the moments on Nb reversed", "energy_meV_per_magnetic_atom": -0.8}, {"order": "parallel spins", "energy_meV_per_magnetic_atom": 0}]}, "ground_state": {"method": "r²SCAN", "program": "dft", "energy_above_hull_meV_per_atom": 87}, "notes_on_the_results": {"notes": ["By their coarse meshes of k-points, the list's energies can be several meV off.", "The runs in the list of orders had another structure, spin state or filling of the orbitals than the ground state, so their energies don't measure the coupling of its spins.", "The crystal's relaxation began in space group C2/m with 9 atoms in the primitive cell, and didn't keep that symmetry.", "The magnetic order is undecided, since an order that lay near or below parallel spins in rougher runs has no final run on this structure. The values are for the lowest that has one.", "This is the lowest state found from 15 collinear starts. The list's distances and energies, per Gd, are from rougher runs with fewer k-points, on the structure to which parallel spins first relaxed. With the two compared states relaxed and with the full k-points, the best other state (spins opposed in none of the Nb–Nb pairs at 3.34 Å, half at 5.04 Å and half of Gd–Nb at 3.68 Å) lies 1.7 meV per Gd higher. The list leaves out further states.", "Parallel spins end 54 meV per Gd lower from a later start than from their first one, which may come from another structure, other moments or another filling of the orbitals.", "Another order, which lay 3.8 meV per Gd below parallel spins in the rougher runs, has no final run on this state's structure. So their lead may be smaller.", "Without a U, the gap in r²SCAN of a compound with moments on an open d shell can be several times too narrow."]}}